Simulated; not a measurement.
{"series": "A free film of a compound in the phase polar orthorhombic (Pca2₁) with (001) faces, 12 layers of cations thick, at its crystal's own lattice, with 1 × (OH⁻ added on the polarisation's positive face and H⁺ added on its negative one) in the cell", "what_changes": "the compound", "about": "These values are gathered from the members' own records, and the series may have further members that aren't given here. A pair of members is compared in the methods that have both. The methods disagree on it if two put it in opposite orders, each by more than any stated margin, and it's otherwise too close to tell if one is within that margin. Signs are counted likewise. A percentage is null where the mean size is within the margin. Agreement between methods doesn't show that they're right.", "quantities": [{"quantity": "the mean surface energy of its two faces, against free H2O at 0 K, in J/m²", "methods_and_checks": ["Single points, in VASP unless another code is named, on r²SCAN+rVV10 structures that the learned potential PET-MAD searched, at 0 K with static nuclei. One-shot HSE06 is HSE06's energy and levels on r²SCAN+rVV10's orbitals, without self-consistency. It hasn't been checked against measurements. A search with twice the effort, from another seed, found a lower form, by over 0.02 J/m², in 3 of 34 films with an ending or moved ions that keep their phase. The largest gain was 0.09 J/m², or 8% of their mean surface energy. The records give the forms so found, but a film with no such start may have missed as much."], "members": [{"member": "HfO2", "r²SCAN+rVV10": 1.575, "r²SCAN": 1.378, "PBEsol": 1.272, "LDA": 1.368, "one-shot HSE06": 1.299}, {"member": "ZrO2", "r²SCAN+rVV10": 1.42, "r²SCAN": 1.238, "PBEsol": 1.156, "LDA": 1.264, "one-shot HSE06": 1.192}, {"member": "Hf0.5Zr0.5O2", "note": "The bare film that its change counts from is only metastable, 0.99 J/m² over one that has left the phase, in r²SCAN+rVV10.", "r²SCAN+rVV10": 1.479, "r²SCAN": 1.289, "PBEsol": 1.2, "LDA": 1.304, "one-shot HSE06": 1.227}], "agreement": {"margin": 0.02, "all methods": {"on_each_member's_sign": {"agree": 3, "disagree": 0}, "on_each_pair's_order": {"agree": 3, "disagree": 0}}, "r²SCAN against r²SCAN+rVV10": {"on_each_member's_sign": {"agree": 3, "disagree": 0}, "on_each_pair's_order": {"agree": 3, "disagree": 0}, "mean_difference": -0.19, "mean_absolute_difference_as_percent_of_the_mean_size": 12.7, "mean_absolute_difference_in_changes_between_members_as_percent_of_their_mean_size": 9.7}, "PBEsol against r²SCAN+rVV10": {"on_each_member's_sign": {"agree": 3, "disagree": 0}, "on_each_pair's_order": {"agree": 3, "disagree": 0}, "mean_difference": -0.282, "mean_absolute_difference_as_percent_of_the_mean_size": 18.9, "mean_absolute_difference_in_changes_between_members_as_percent_of_their_mean_size": 25.2}, "LDA against r²SCAN+rVV10": {"on_each_member's_sign": {"agree": 3, "disagree": 0}, "on_each_pair's_order": {"agree": 3, "disagree": 0}, "mean_difference": -0.179, "mean_absolute_difference_as_percent_of_the_mean_size": 12.0, "mean_absolute_difference_in_changes_between_members_as_percent_of_their_mean_size": 32.9}, "one-shot HSE06 against r²SCAN+rVV10": {"on_each_member's_sign": {"agree": 3, "disagree": 0}, "on_each_pair's_order": {"agree": 3, "disagree": 0}, "mean_difference": -0.252, "mean_absolute_difference_as_percent_of_the_mean_size": 16.9, "mean_absolute_difference_in_changes_between_members_as_percent_of_their_mean_size": 31.0}}}, {"quantity": "the film's energy over the compound's usual crystal, against free H2O at 0 K, in meV per cation", "methods_and_checks": ["Single points, in VASP unless another code is named, on r²SCAN+rVV10 structures that the learned potential PET-MAD searched, at 0 K with static nuclei. One-shot HSE06 is HSE06's energy and levels on r²SCAN+rVV10's orbitals, without self-consistency. It hasn't been checked against measurements. A search with twice the effort, from another seed, found a lower form, by over 0.02 J/m², in 3 of 34 films with an ending or moved ions that keep their phase. The largest gain was 0.09 J/m², or 8% of their mean surface energy. The records give the forms so found, but a film with no such start may have missed as much."], "members": [{"member": "HfO2", "r²SCAN+rVV10": 259.4, "r²SCAN": 249.5, "PBEsol": 233.4, "LDA": 235.0, "one-shot HSE06": 248.8}, {"member": "ZrO2", "r²SCAN+rVV10": 231.9, "r²SCAN": 221.8, "PBEsol": 212.8, "LDA": 215.6, "one-shot HSE06": 227.8}, {"member": "Hf0.5Zr0.5O2", "note": "The bare film that its change counts from is only metastable, 0.99 J/m² over one that has left the phase, in r²SCAN+rVV10.", "r²SCAN+rVV10": 242.8, "r²SCAN": 232.7, "PBEsol": 220.8, "LDA": 223.2, "one-shot HSE06": 235.5}], "agreement": {"margin": 3.0, "all methods": {"on_each_member's_sign": {"agree": 3, "disagree": 0}, "on_each_pair's_order": {"agree": 3, "disagree": 0}}, "r²SCAN against r²SCAN+rVV10": {"on_each_member's_sign": {"agree": 3, "disagree": 0}, "on_each_pair's_order": {"agree": 3, "disagree": 0}, "mean_difference": -10.0, "mean_absolute_difference_as_percent_of_the_mean_size": 4.1, "mean_absolute_difference_in_changes_between_members_as_percent_of_their_mean_size": 0.7}, "PBEsol against r²SCAN+rVV10": {"on_each_member's_sign": {"agree": 3, "disagree": 0}, "on_each_pair's_order": {"agree": 3, "disagree": 0}, "mean_difference": -22.4, "mean_absolute_difference_as_percent_of_the_mean_size": 9.1, "mean_absolute_difference_in_changes_between_members_as_percent_of_their_mean_size": 25.1}, "LDA against r²SCAN+rVV10": {"on_each_member's_sign": {"agree": 3, "disagree": 0}, "on_each_pair's_order": {"agree": 3, "disagree": 0}, "mean_difference": -20.1, "mean_absolute_difference_as_percent_of_the_mean_size": 8.2, "mean_absolute_difference_in_changes_between_members_as_percent_of_their_mean_size": 29.5}, "one-shot HSE06 against r²SCAN+rVV10": {"on_each_member's_sign": {"agree": 3, "disagree": 0}, "on_each_pair's_order": {"agree": 3, "disagree": 0}, "mean_difference": -7.33, "mean_absolute_difference_as_percent_of_the_mean_size": 3.0, "mean_absolute_difference_in_changes_between_members_as_percent_of_their_mean_size": 23.6}}}, {"quantity": "the film's gap, in eV", "methods_and_checks": ["Single points, in VASP unless another code is named, on r²SCAN+rVV10 structures that the learned potential PET-MAD searched, at 0 K with static nuclei. One-shot HSE06 is HSE06's energy and levels on r²SCAN+rVV10's orbitals, without self-consistency. The crystals' ionisation energies in HSE06, one-shot or self-consistent, against 9 from photoemission on oxides and GaN: 7% off on average (our mark is 10%), and 3 are too large in size; the changes between them are 71% off (mark 50%), and 24 of 27 go the right way. This missed our marks. A search with twice the effort, from another seed, found a lower form, by over 0.02 J/m², in 3 of 34 films with an ending or moved ions that keep their phase. The largest gain was 0.09 J/m², or 8% of their mean surface energy. The records give the forms so found, but a film with no such start may have missed as much. With hydrogen on the faces, the levels depend on which of several nearly tied arrangements is lowest. In 33 of our first 94 watered films with several forms, those within 0.1 eV of each other differed by over 0.5 eV in the vacuum's step, and by up to 1.9 eV, or 30% of an ionisation energy. One-shot gaps are wider than self-consistent ones by 10% in TiO2, 32% in CeO2, and within 5% of them in our other compounds that had both."], "members": [{"member": "HfO2", "r²SCAN+rVV10": 3.96, "one-shot HSE06": 5.09}, {"member": "ZrO2", "r²SCAN+rVV10": 4.02, "one-shot HSE06": 5.21}, {"member": "Hf0.5Zr0.5O2", "note": "The bare film that its change counts from is only metastable, 0.99 J/m² over one that has left the phase, in r²SCAN+rVV10.", "r²SCAN+rVV10": 4.02, "one-shot HSE06": 5.17}], "agreement": {"margin": 0.05, "one-shot HSE06 against r²SCAN+rVV10": {"on_each_member's_sign": {"agree": 3, "disagree": 0}, "on_each_pair's_order": {"agree": 2, "disagree": 0, "too_close_to_tell": 1}, "mean_difference": 1.16, "mean_absolute_difference_as_percent_of_the_mean_size": 28.9, "mean_absolute_difference_in_changes_between_members_as_percent_of_their_mean_size": null}}}, {"quantity": "the crystal's ionisation energy through the film's faces, as their mean, in eV", "methods_and_checks": ["Single points, in VASP unless another code is named, on r²SCAN+rVV10 structures that the learned potential PET-MAD searched, at 0 K with static nuclei. One-shot HSE06 is HSE06's energy and levels on r²SCAN+rVV10's orbitals, without self-consistency. The crystals' ionisation energies in HSE06, one-shot or self-consistent, against 9 from photoemission on oxides and GaN: 7% off on average (our mark is 10%), and 3 are too large in size; the changes between them are 71% off (mark 50%), and 24 of 27 go the right way. This missed our marks. A search with twice the effort, from another seed, found a lower form, by over 0.02 J/m², in 3 of 34 films with an ending or moved ions that keep their phase. The largest gain was 0.09 J/m², or 8% of their mean surface energy. The records give the forms so found, but a film with no such start may have missed as much. With hydrogen on the faces, the levels depend on which of several nearly tied arrangements is lowest. In 33 of our first 94 watered films with several forms, those within 0.1 eV of each other differed by over 0.5 eV in the vacuum's step, and by up to 1.9 eV, or 30% of an ionisation energy. One-shot gaps are wider than self-consistent ones by 10% in TiO2, 32% in CeO2, and within 5% of them in our other compounds that had both."], "members": [{"member": "HfO2", "r²SCAN+rVV10": 6.83, "one-shot HSE06": 7.58}, {"member": "ZrO2", "r²SCAN+rVV10": 6.72, "one-shot HSE06": 7.47}, {"member": "Hf0.5Zr0.5O2", "note": "The bare film that its change counts from is only metastable, 0.99 J/m² over one that has left the phase, in r²SCAN+rVV10.", "r²SCAN+rVV10": 6.73, "one-shot HSE06": 7.48}], "agreement": {"margin": 0.05, "one-shot HSE06 against r²SCAN+rVV10": {"on_each_member's_sign": {"agree": 3, "disagree": 0}, "on_each_pair's_order": {"agree": 2, "disagree": 0, "too_close_to_tell": 1}, "mean_difference": 0.75, "mean_absolute_difference_as_percent_of_the_mean_size": 11.1, "mean_absolute_difference_in_changes_between_members_as_percent_of_their_mean_size": 0.0}}}, {"quantity": "the mean surface stress, in N/m", "methods_and_checks": ["Single points, in VASP unless another code is named, on r²SCAN+rVV10 structures that the learned potential PET-MAD searched, at 0 K with static nuclei. One-shot HSE06 is HSE06's energy and levels on r²SCAN+rVV10's orbitals, without self-consistency. It hasn't been checked against measurements. A search with twice the effort, from another seed, found a lower form, by over 0.02 J/m², in 3 of 34 films with an ending or moved ions that keep their phase. The largest gain was 0.09 J/m², or 8% of their mean surface energy. The records give the forms so found, but a film with no such start may have missed as much."], "members": [{"member": "HfO2", "r²SCAN+rVV10": 0.89}, {"member": "ZrO2", "r²SCAN+rVV10": 1.16}, {"member": "Hf0.5Zr0.5O2", "note": "The bare film that its change counts from is only metastable, 0.99 J/m² over one that has left the phase, in r²SCAN+rVV10.", "r²SCAN+rVV10": 1.02}]}, {"quantity": "the vacuum's level beside the polarisation's negative face, over that beside its positive one, in eV", "methods_and_checks": ["Single points, in VASP unless another code is named, on r²SCAN+rVV10 structures that the learned potential PET-MAD searched, at 0 K with static nuclei. One-shot HSE06 is HSE06's energy and levels on r²SCAN+rVV10's orbitals, without self-consistency. It hasn't been checked against measurements. A search with twice the effort, from another seed, found a lower form, by over 0.02 J/m², in 3 of 34 films with an ending or moved ions that keep their phase. The largest gain was 0.09 J/m², or 8% of their mean surface energy. The records give the forms so found, but a film with no such start may have missed as much. With hydrogen on the faces, the levels depend on which of several nearly tied arrangements is lowest. In 33 of our first 94 watered films with several forms, those within 0.1 eV of each other differed by over 0.5 eV in the vacuum's step, and by up to 1.9 eV, or 30% of an ionisation energy."], "members": [{"member": "HfO2", "r²SCAN+rVV10": -0.62, "r²SCAN": -0.63, "PBEsol": -0.57, "LDA": -0.54}, {"member": "ZrO2", "r²SCAN+rVV10": -0.34, "r²SCAN": -0.35, "PBEsol": -0.31, "LDA": -0.3}, {"member": "Hf0.5Zr0.5O2", "note": "The bare film that its change counts from is only metastable, 0.99 J/m² over one that has left the phase, in r²SCAN+rVV10.", "r²SCAN+rVV10": -0.59, "r²SCAN": -0.6, "PBEsol": -0.55, "LDA": -0.54}], "agreement": {"margin": 0.05, "all methods": {"on_each_member's_sign": {"agree": 3, "disagree": 0}, "on_each_pair's_order": {"agree": 2, "disagree": 0, "too_close_to_tell": 1}}, "r²SCAN against r²SCAN+rVV10": {"on_each_member's_sign": {"agree": 3, "disagree": 0}, "on_each_pair's_order": {"agree": 2, "disagree": 0, "too_close_to_tell": 1}, "mean_difference": -0.01, "mean_absolute_difference_as_percent_of_the_mean_size": 1.9, "mean_absolute_difference_in_changes_between_members_as_percent_of_their_mean_size": 0.0}, "PBEsol against r²SCAN+rVV10": {"on_each_member's_sign": {"agree": 3, "disagree": 0}, "on_each_pair's_order": {"agree": 2, "disagree": 0, "too_close_to_tell": 1}, "mean_difference": 0.04, "mean_absolute_difference_as_percent_of_the_mean_size": 7.7, "mean_absolute_difference_in_changes_between_members_as_percent_of_their_mean_size": 7.1}, "LDA against r²SCAN+rVV10": {"on_each_member's_sign": {"agree": 3, "disagree": 0}, "on_each_pair's_order": {"agree": 2, "disagree": 0, "too_close_to_tell": 1}, "mean_difference": 0.0567, "mean_absolute_difference_as_percent_of_the_mean_size": 11.0, "mean_absolute_difference_in_changes_between_members_as_percent_of_their_mean_size": 14.3}}}, {"quantity": "the polar shift in the film's middle, as a percentage of the crystal's", "methods_and_checks": ["Single points, in VASP unless another code is named, on r²SCAN+rVV10 structures that the learned potential PET-MAD searched, at 0 K with static nuclei. One-shot HSE06 is HSE06's energy and levels on r²SCAN+rVV10's orbitals, without self-consistency. It hasn't been checked against measurements. A search with twice the effort, from another seed, found a lower form, by over 0.02 J/m², in 3 of 34 films with an ending or moved ions that keep their phase. The largest gain was 0.09 J/m², or 8% of their mean surface energy. The records give the forms so found, but a film with no such start may have missed as much. With hydrogen on the faces, the levels depend on which of several nearly tied arrangements is lowest. In 33 of our first 94 watered films with several forms, those within 0.1 eV of each other differed by over 0.5 eV in the vacuum's step, and by up to 1.9 eV, or 30% of an ionisation energy."], "members": [{"member": "HfO2", "r²SCAN+rVV10": 109.0}, {"member": "ZrO2", "r²SCAN+rVV10": 108.0}, {"member": "Hf0.5Zr0.5O2", "note": "The bare film that its change counts from is only metastable, 0.99 J/m² over one that has left the phase, in r²SCAN+rVV10.", "r²SCAN+rVV10": 108.0}]}]}